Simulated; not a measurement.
{"formula": "Sr4RhAu", "space_group": "P4/mmm", "property": "electric field gradients and quadrupole couplings", "method": {"name": "r²SCAN", "program": "dft", "known_error": "These runs use's own PAW data, which differ from the ground state's."}, "notes": ["The gradients are for atoms at rest. Vzz is the tensor's principal value of largest size. A coupling is the size of eQVzz/h, for the isotope's tabulated quadrupole moment Q (Stone, IAEA, INDC(NDS)-0833, 2021).", "Spin–orbit coupling is left out, which can move the gradients at and beside Au. In our tests it moved some heavy elements' by next to nothing, and Bi's in Bi₂Se₃ by over half."], "caution": "Some of these results are doubtful; see the notes after them.", "structure": {"cell": {"a": 5.247, "c": 7.48}, "sites": [["Sr", "4i", 0, 0.5, 0.2379], ["Rh", "1a", 0, 0, 0], ["Au", "1d", 0.5, 0.5, 0.5]], "relaxed_in": "r²SCAN", "starting_structure": "a calculated one from the Alexandria database"}, "values": {"sites": {"Sr": {"Vzz_1e21_V_per_m2": 1.22, "asymmetry": 0.99, "isotope": "87Sr", "quadrupole_coupling_size_MHz": 8.99, "highest_NQR_line_MHz": 1.37}, "Rh": {"Vzz_1e21_V_per_m2": -0.66, "asymmetry": 0.0}, "Au": {"Vzz_1e21_V_per_m2": -1.14, "asymmetry": 0.0, "Vzz_axis": "along c", "isotope": "197Au", "quadrupole_coupling_size_MHz": 15.1, "highest_NQR_line_MHz": 7.57}}}, "ground_state": {"method": "r²SCAN", "program": "dft", "energy_above_hull_meV_per_atom": 28, "magnetic_order": "none"}, "notes_on_the_results": {"notes": ["At Au, a coarser mesh of k-points changes the gradient by 13%.", "By Löwdin's projections in the DFT code, Au's d orbitals hold 9.69 electrons, and dxy + dx²−y² − (dxz + dyz)/2 − dz² is +0.01, with z along the axis of Vzz. These counts move charge from anions to cations, so they compare only between sites with like neighbours, and to about 0.03 electron. A positive imbalance makes Vzz more positive, but uneven p orbitals, which aren't counted, often outweigh it.", "The gradient at Au is less sure than the known error says. Those of linear gold(I) were 11 to 38% too small, and those of square-planar gold(III) up to 1.9 mm/s off, most of all where the measured one is near zero.", "At Sr and Rh, a coarser mesh of k-points may change the gradient by up to a quarter, or by 0.04 × 10²¹ V/m² where it is small.", "Where the asymmetry is near 1, Vzz's sign and axis say little."]}, "run_times": {"this_property": ["r²SCAN single point with electric field gradients (6 atoms, 1,936 k-points): 48 s on 4 vCPUs (Intel Xeon).", "r²SCAN single point with electric field gradients on a coarser k-mesh as a check (6 atoms, 864 k-points): 18 s on 4 vCPUs (Intel Xeon).", "r²SCAN single point (6 atoms, 490 k-points): 15 s on 4 vCPUs (AMD EPYC).", "Together these used 5.4 vCPU-minutes."]}}